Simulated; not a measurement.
{"formula": "BaSi2", "space_group": "Pnma", "property": "electronic permittivity and Born charges", "method": {"name": "HSE06 perturbation theory, with the ions held, on the structure from r²SCAN", "program": "dft", "known_error": "In our tests of HSE06 on 19 crystals without moments, the electronic permittivity was typically 2% from the measured one, and at worst 35% too low."}, "notes": ["Those differ slightly, which adds to the error of any difference between the runs, and can by itself fail a check.", "The structure's stability wasn't tested in HSE06."], "caution": "Some of these results are doubtful; see the notes after them.", "values": {"electronic_permittivity": null, "refractive_index": null, "principal_refractive_indices": null, "birefringence": null, "reflectance_below_the_gap": null, "electronic_polarisability_Å3_per_formula_unit": null, "electronic_permittivity_tensor": null, "born_charges_e": null}, "structure": {"cell": {"a": 9.019, "b": 6.762, "c": 11.605}, "sites": [["Ba", "4c", 0.0142, 0.25, 0.1923], ["Ba", "4c", 0.3418, 0.25, 0.9047], ["Si", "4c", 0.1981, 0.25, 0.4667], ["Si", "4c", 0.4142, 0.25, 0.5897], ["Si", "8d", 0.1948, 0.0733, 0.6445]], "relaxed_in": "r²SCAN", "starting_structure": "a calculated one from the Materials Project"}, "ground_state": {"method": "r²SCAN", "program": "dft", "energy_above_hull_meV_per_atom": 0, "magnetic_order": "none"}, "notes_on_the_results": {"notes": ["The numbers that follow are only as calculated, and are too unsure to count as results. The response to a field didn't converge with the k-points of our usual mesh, and no finer one was run.", "Electronic permittivity ε∞, with the ions held: 9.42 along a, 9.21 along b and 9.15 along c, with a mean of 9.26. Well below the gap and above the vibrations, the mean gives a refractive index of 3.043, and the birefringence is 0.045.", "Born charges in e, as means over directions: Ba1 +2.88 (principal values +2.44, +2.99 and +3.21), Ba2 +2.67 (principal values +2.33, +2.43 and +3.25), Si1 −1.57 (principal values −2.08, −1.43 and −1.20), Si2 −1.15 (principal values −1.49, −1.12 and −0.83), Si3 −1.42 (principal values −1.80, −1.31 and −1.14).", "Where the gap without exact exchange is narrow or closed, as it is here, HSE06's electronic permittivity can be far off.", "The remaining notes are on the crystal's structure and ground state.", "At its size, the gap in r²SCAN is typically 20 to 40% too narrow, by our tests, and can be under half the real one."]}, "run_times": {"this_property": ["HSE06 single point (24 atoms, 12 k-points): 27 s on 16 vCPUs (AMD EPYC).", "HSE06 DFPT permittivity and Born charges with their ground state (24 atoms, 12 k-points): 33 min on 32 vCPUs (AMD EPYC).", "r²SCAN DFPT permittivity and Born charges with their ground state (24 atoms, 12 k-points): 1.8 min on 16 vCPUs (AMD EPYC).", "r²SCAN DFPT permittivity and Born charges with their ground state (24 atoms, 36 k-points, further k-points of its own for the field's response): 87 s on 16 vCPUs (AMD EPYC).", "Together these used 19 vCPU-hours."]}}